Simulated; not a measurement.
{"formula": "CuScSnS3", "space_group": "P2_1/m", "property": "effective masses", "method": {"name": "r²SCAN without spin–orbit coupling or phonons, as the bare bands' conductivity masses, averaged over each edge's carriers at 300 K", "program": "The DFT code and BoltzTraP2 26.3.1"}, "notes": ["A carrier's mass is the harmonic mean over directions.", "The distance to the next band is the least at one k-point, among the states within 0.1 eV of the edge.", "Coordinates of k are in the reciprocal axes of the conventional cell.", "The remaining notes are on the crystal's structure and ground state.", "r²SCAN puts Cu's and Ag's filled d levels too high, so such a compound's gap is typically 0.6 to 1.1 eV too narrow, and can close."], "caution": "Some of these results are doubtful; see the notes after them.", "structure": {"cell": {"a": 7.917, "b": 3.778, "c": 8.392, "beta": 104.85}, "sites": [["Cu", "2e", 0.085, 0.25, 0.0871], ["Sc", "2e", 0.6774, 0.25, 0.6667], ["Sn", "2e", 0.2023, 0.25, 0.7315], ["S", "2e", 0.1109, 0.25, 0.3688], ["S", "2e", 0.5574, 0.25, 0.3434], ["S", "2e", 0.7715, 0.25, 0.9791]], "relaxed_in": "r²SCAN", "starting_structure": "a calculated one from the Open Quantum Materials Database"}, "values": {"electron_mass_mₑ": 1.1, "electron_masses_by_direction_mₑ": {"along b": 0.51, "along a": 1.4, "normal to the ab plane": 29}, "electron_density_of_states_mass_mₑ": 2.3, "effective_density_of_conduction_states_at_300_K_per_cm3": 8.6e+19, "conduction_bottom_at": "near k = (0.01, 0, 0.22)", "distance_to_the_next_conduction_band_eV": 0.3, "hole_mass_mₑ": 2.8, "hole_masses_by_direction_mₑ": {"along b": 1.1, "at 2° from [101]": 6.8, "at 5° from [10−1]": 18}, "hole_density_of_states_mass_mₑ": 5.8, "effective_density_of_valence_states_at_300_K_per_cm3": 3.5e+20, "valence_top_at": "zone-boundary point k = (0.5, 0, −0.5)", "distance_to_the_next_valence_band_eV": 0.13}, "ground_state": {"method": "r²SCAN", "program": "dft", "energy_above_hull_meV_per_atom": 62, "magnetic_order": "none"}, "notes_on_the_results": {"notes": ["The gap of these bands, 1.04 eV, is well under HSE06's with spin–orbit coupling, 1.78, so their edges may be other states than the real ones, or have other shapes.", "The remaining notes are on the crystal's structure and ground state.", "The crystal's relaxation moved far from the starting structure."], "on_the_method": {"known_error": "These bands' gap is far from HSE06's, which our tests don't cover, and a light band's mass can then be off by a factor of two or more."}}, "run_times": {"this_property": ["r²SCAN single point with band energies, 5 runs (12 atoms, 36 k-points): from 9 s (bands at 72 k-points) to 20 s (bands at 320 k-points) on 16 vCPUs, summing to 66 s.", "r²SCAN single point with band energies (12 atoms, 36 k-points, bands at 2 k-points): 11 s on 4 vCPUs (Intel Xeon).", "BoltzTraP2, band interpolation and Boltzmann transport (12 atoms, 5 bands, 587 irreducible k-points): 8 s on 4 vCPUs (AMD EPYC).", "Together these used 19 vCPU-minutes."]}}